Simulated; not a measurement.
{"formula": "RuSi", "space_group": "Pm-3m", "property": "dilute substitutional solute", "of": {"solute": "Ni"}, "method": {"name": "r²SCAN supercell, relaxed in a fixed cell and corrected for its strain", "program": "dft", "known_error": "In pure non-magnetic metals, plain r²SCAN missed 22 measured heats of solution by 0.13 eV on average and up to 0.5, 32 changes of volume by 0.6 Å³ and up to 3.8, with transition metals' the worst, and 18 bindings with a vacancy by 0.07 eV and up to 0.2, and all three heats at saturation were 0.3 to 0.7 eV too high; no compound was checked."}, "notes": ["One atom of Ni took the place of one of Si or Ru in a supercell of 64 atoms that repeats every 10.1 Å, and the atoms were relaxed in the fixed cell. Each of two unlike sites was calculated.", "The remaining notes are on the crystal's structure and ground state.", "A real form can lie above another if it is made at high pressure or temperature. DFT can also misrank two forms, as r²SCAN puts rutile above anatase, and hcp Co above bcc."], "values": {"replaces": "Si", "heat_of_solution_from_its_element_eV": -0.53, "chemical_potential_of_the_replaced_atom_for_that_heat_from_its_element_eV": -1.3, "heat_of_solution_at_saturation_eV": -0.25, "change_of_volume_Å3_per_solute_atom": -1.3, "solute_moment_μB": 0.9}, "structure": {"cell": {"a": 2.913}, "sites": [["Ru", "1a", 0, 0, 0], ["Si", "1b", 0.5, 0.5, 0.5]], "relaxed_in": "r²SCAN", "starting_structure": "a calculated one from the Materials Project"}, "ground_state": {"method": "r²SCAN", "program": "dft", "energy_above_hull_meV_per_atom": 10, "magnetic_order": "none"}, "notes_on_the_results": {"notes": ["Its heat of solution on Si is −0.53 eV, counted from ferromagnetic fcc Ni (space group Fm-3m), so dissolving it gives off heat. That is for the growth of the host that favours the solute most, with a chemical potential, counted from the element at 0 K, of −1.30 eV for Si, in equilibrium with elemental Ru. The heat would be 0.83 eV on Ru, in the growth that favours each. So those differences needn't be site preferences. The Ni prefers the site of Si to that of Ru by 2.13 eV where the host is grown poorest in Si, and the site of Si to that of Ru by 0.57 eV where it is poorest in Ru. At saturation the heat on Si is −0.25 eV, with chemical potentials, counted from the elements at 0 K, of −0.28 eV for Ni and −1.30 eV for Si, in equilibrium with elemental Ru and solid NiRuSi (structure by analogy). That heat depends on how stable solid NiRuSi really is, for which only a predicted structure was used. With little or no cost even then, it may dissolve far beyond the dilute limit, or form a compound that isn't listed.", "With the Ni on Si, relaxing moves the nearest atoms: 8 Ru by 0.04 Å outwards; 6 Si by 0.06 Å inwards. The Ni stays on the site, and as nearest neighbours has 8 Ru at 2.56 Å and 6 Si at 2.85 Å. By the cell's stress and the host's bulk modulus, each atom of Ni would shrink the crystal by 1.3 Å³, or 11% of a mean atom's volume. The Ni has a moment of 0.91 μB. A real solute's may fluctuate or be screened, which this calculation can't show, and its size and heat depend on it. The cell has a net moment of 1.54 μB, along the solute's.", "On Ru the Ni would change the volume by −1.5 Å³, has next to no moment, and has 8 Si at 2.50 Å and 6 Ru at 2.90 Å.", "No site between the atoms was calculated. Each cell was relaxed again after the Ni had been pushed 0.3 Å off its place, so that no symmetry could hold it. That gained no more than 0.02 eV. A lower form may still have been missed. Zero-point motion and the entropy of vibrations are left out.", "The remaining notes are on the crystal's structure and ground state.", "The crystal lies 10 meV per atom above another structure of this formula, one from the Materials Project in space group P2_13."]}, "run_times": {"this_property": ["Choice of a supercell: 3 s on 16 vCPUs (AMD EPYC).", "r²SCAN single point, 3 runs (2 atoms, 6,912 k-points): 5 to 6 s each on 4 vCPUs (AMD EPYC), summing to 16 s.", "r²SCAN single point, 4 runs (64 atoms): from 28 s (3×3×3 k-mesh, spin-polarised) to 94 s (6×6×6 k-mesh, spin-polarised) on 16 vCPUs (AMD EPYC), summing to 3.3 min.", "r²SCAN relaxation in a fixed cell, 9 runs (64 atoms, 3×3×3 k-mesh): from 18 s (4 steps) to 4.5 min (spin-polarised, 5 steps) on 16 vCPUs (AMD EPYC), summing to 9.7 min.", "Together these used 3.5 vCPU-hours.", "Its runs, timed or not, include those on the perfect crystal, but not any shared ones behind its elements' energies and its competing phases."]}}